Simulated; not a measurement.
{"material": "P6/mmm TaB₂(0001) on P4/mmm MnPd(110)", "family": "joints between two conductors", "design": {"substrate": "MnPd", "film": "TaB2", "fit": 1}, "method": "One abrupt interface between two stoichiometric slabs in vacuum, at 0 K, with the film strained to the substrate. Indices are on the axes of each space group's standard setting. Each crystal was relaxed beforehand in r²SCAN+rVV10 in VASP. The learned potential PET-MAD ranked its faces and endings, and with D3 chose the arrangement, and but for magnetic metals and some other magnets set the film's thinning and inner displacements and each slab's far face, which DFT holds as they are. r²SCAN+rVV10 in our DFT code (PAW, 480 eV, dipole correction) relaxed up to 6 Å on each side of the interface, and the same atoms of each slab alone, for up to three pairs of endings. The values are those of the pair with the highest work of separation less the cost of its two cuts, which is the potential's less what the bare slabs gain in DFT.", "check_against_measurements": {"summary": "The works were compared with published values for 30 pairs. The 6 pairs of solid elements, whose values rest on estimated surface energies, were 0.27 J/m² off (root mean square), but the 24 of a metal on a carbide, nitride or boride, mostly measured as liquid drops and then raised by 28% (the median by which the solid metals' calculated surface energies exceed their liquids' measured surface tensions), were 1.3 J/m² too high on average, and their differences hardly beat predicting none (1.15 against 1.26 J/m²). The work functions of 41 faces, nearly all of elements, were 0.31 eV off, and 0.11 eV too low on average. Works between other compounds, and the distance, are unchecked. About a fifth of the library was added after this comparison: most of its magnets, ordered alloys and semimetals, every crystal of over 24 atoms, and those with Pr, Nd or a noble gas.", "properties": {"work of separation": {"bar": "missed, with an error in a change of 1.18 J/m², against a bar of 0.45 and 1.44 for predicting no change", "least_change_taken_as_resolved": "1.45 J/m²"}, "contact potential": {"bar": "missed, with an error in a change of 0.41 eV, against a bar of 0.30 and 0.82 for predicting no change", "least_change_taken_as_resolved": "0.45 eV"}}}, "warnings": ["r²SCAN often makes a magnetic metal's moments too large, as it may MnPd's.", "Nothing tests how far the two crystals would react in time, or whether this interface could be grown. Other faces, endings or oxygen contents can give very different values."], "substrate": {"formula": "MnPd", "space_group": "P4/mmm", "lattice_lengths_A": [2.842, 2.842, 3.6], "face": "(110)", "cells_in_the_ending": 1, "outer_planes_before_relaxing": "MnPd, MnPd at 2.0 Å", "on_the_relaxed_bare_face": "each element's outermost atom lies at a depth of 0.0 Å for Mn and 0.1 Å for Pd", "bare_work_function_eV": 4.21}, "film": {"formula": "TaB2", "space_group": "P6/mmm", "lattice_lengths_A": [3.082, 3.082, 3.31], "face": "(0001)", "cells_in_the_ending": 1, "outer_planes_before_relaxing": "Ta, B₂ at 1.7 Å", "on_the_relaxed_bare_face": "each element's outermost atom lies at a depth of 0.0 Å for Ta and 1.5 Å for B", "note": "The lattice lengths are the unstrained crystal's, and the bare levels the strained film's.", "bare_work_function_eV": 4.91}, "fit": "7 cells of TaB₂(0001) on 4 of MnPd(110), with [1-540] along [1-10], in 57.9 Å² and 132 atoms; the film is strained by +1.9% and −1.4% in the plane and +0.0% along its normal", "values": {"work_of_separation_J_per_m2": 4.45, "shortest_distance_across_A": 2.67, "contact_potential_eV": 0.7}, "standard_errors": {}, "definitions": {"work_of_separation_J_per_m2": "The energy to part the interface into two relaxed slabs, with the film still strained.", "shortest_distance_across_A": "The shortest distance between an atom of the substrate and one of the film.", "contact_potential_eV": "The film's work function less the substrate's, on the bare faces that join."}, "search": ["the learned potential PET-MAD, with D3's dispersion, relaxed 32 placings of 2 pairs of endings, and has a work of separation of 5.75 J/m² for this one", "MnPd ends, before relaxing and in one cell of its face, in MnPd, MnPd at 2.0 Å", "TaB₂ ends, before relaxing and in one cell of its face, in Ta, B₂ at 1.7 Å", "MnPd's (110) is (100) on the fcc-like axes that are often used for it", "the potential has no spin, and was given V in place of Mn", "in the search, magnetic MnPd kept its bulk's structure throughout"], "other_endings": ["in the same DFT with TaB₂ ending in B₂, Ta at 1.7 Å, which ranks 1.18 J/m² behind: contact potential +2.10 eV and work of separation 3.20 J/m², with a bare work function of 6.32 eV for TaB₂ and B–Mn nearest across (its joined cell's furthest atom, of Mn, moved 0.25 Å)"], "bonding": "shortest distance across 2.67 Å (Ta–Pd, the film's atom first); contacts within 1.17 times their covalent radii and 0.7 Å of both atoms' shortest: Ta–Pd 19.0 per nm² at 2.67–3.39 Å, Ta–Mn 20.7 per nm² at 2.72–3.28 Å", "magnetism": ["bulk MnPd is antiferromagnetic, with 4.1 µB on Mn, which came lowest from 6 collinear starts in VASP's r²SCAN before it was relaxed, by 89 meV for each magnetic atom; longer and non-collinear orders weren't tried, and the real crystal's may differ", "in our DFT code's spheres, which differ from VASP's, its magnetic atoms nearest the interface have 3.9 µB on Mn, against 4.3 µB on Mn at the bare face; inside the slab they have 4.1 µB on Mn", "MnPd's cells are counted as magnetic ones, and its slab's moments needn't cancel", "with spins started as in the bulk, the joined cell has −2.4 µB, and its parts 0.0"], "moments_of_the_structures_atoms_bohr_magnetons": [-0.07, -4.31, 4.11, -0.02, -0.0, -4.09, 4.08, 0.0, 0.03, -4.06, 3.93, 0.07, -0.07, -4.31, 4.11, -0.02, -0.0, -4.09, 4.07, -0.0, 0.03, -4.04, 3.92, 0.07, -0.07, -4.31, 4.11, -0.02, -0.0, -4.09, 4.08, 0.0, 0.02, -4.04, 3.93, 0.08, -0.07, -4.31, 4.11, -0.02, -0.0, -4.09, 4.07, -0.0, 0.02, -4.06, 3.91, 0.08, 0.0, 0.0, 0.0, 0.0, 0.0, 0.01, -0.0, -0.0, 0.01, 0.0, 0.0, -0.08, 0.0, 0.0, 0.0, 0.0, 0.0, -0.0, 0.0, 0.0, 0.01, -0.0, -0.0, -0.05, 0.0, 0.0, 0.0, 0.0, 0.0, -0.0, 0.0, 0.0, 0.01, -0.0, -0.0, -0.08, 0.0, 0.0, 0.0, 0.0, 0.0, 0.0, -0.0, -0.0, 0.0, 0.0, 0.0, -0.05, 0.0, 0.0, 0.0, 0.0, 0.0, -0.0, -0.0, -0.0, 0.01, 0.0, 0.0, -0.08, 0.0, 0.0, 0.0, 0.0, 0.0, -0.0, -0.0, 0.0, 0.01, -0.0, -0.0, -0.05, 0.0, 0.0, 0.0, 0.0, 0.0, 0.0, 0.0, -0.0, 0.0, 0.0, -0.0, -0.05], "structure": {"cell_A": [[0.0, 8.037, 0.0], [-7.199, -4.019, 0.0], [0.0, 0.0, 38.4]], "symbols": "Pd Mn Mn Pd Pd Mn Mn Pd Pd Mn Mn Pd Pd Mn Mn Pd Pd Mn Mn Pd Pd Mn Mn Pd Pd Mn Mn Pd Pd Mn Mn Pd Pd Mn Mn Pd Pd Mn Mn Pd Pd Mn Mn Pd Pd Mn Mn Pd B B Ta B B Ta B B Ta B B Ta B B Ta B B Ta B B Ta B B Ta B B Ta B B Ta B B Ta B B Ta B B Ta B B Ta B B Ta B B Ta B B Ta B B Ta B B Ta B B Ta B B Ta B B Ta B B Ta B B Ta B B Ta B B Ta B B Ta B B Ta", "substrate_atoms": 48, "positions_from_the_learned_potential_A": [[-1.8, 0.0, 7.37], [-3.6, 2.01, 7.37], [-3.6, 0.0, 9.37], [-1.8, 2.01, 9.37], [-1.8, 0.0, 11.38], [-3.6, 2.01, 11.38], [-3.6, 0.0, 13.39], [-1.8, 2.01, 13.39], [-1.8, 0.0, 15.4], [-3.6, 2.01, 15.4], [-3.6, 0.0, 17.41], [-1.8, 2.01, 17.41], [-1.8, 4.02, 7.37], [-3.6, -2.01, 7.37], [-3.6, 4.02, 9.37], [-1.8, 6.03, 9.37], [-1.8, 4.02, 11.38], [-3.6, -2.01, 11.38], [-3.6, 4.02, 13.39], [-1.8, 6.03, 13.39], [-1.8, 4.02, 15.4], [-3.6, -2.01, 15.4], [-3.6, 4.02, 17.41], [-1.8, 6.03, 17.41], [-5.4, 4.02, 7.37], [0.0, 2.01, 7.37], [0.0, 0.0, 9.37], [-5.4, -2.01, 9.37], [-5.4, 4.02, 11.38], [0.0, 2.01, 11.38], [0.0, 0.0, 13.39], [-5.4, -2.01, 13.39], [-5.4, 4.02, 15.4], [0.0, 2.01, 15.4], [0.0, 0.0, 17.41], [-5.4, -2.01, 17.41], [-5.4, 0.0, 7.37], [0.0, 6.03, 7.37], [0.0, 4.02, 9.37], [-5.4, 2.01, 9.37], [-5.4, 0.0, 11.38], [0.0, 6.03, 11.38], [0.0, 4.02, 13.39], [-5.4, 2.01, 13.39], [-5.4, 0.0, 15.4], [0.0, 6.03, 15.4], [0.0, 4.02, 17.41], [-5.4, 2.01, 17.41], [-0.45, 2.84, 31.03], [-2.17, 2.26, 31.03], [-1.82, 3.99, 29.41], [-0.45, 2.84, 27.78], [-2.17, 2.27, 27.78], [-1.82, 3.99, 26.14], [-0.45, 2.84, 24.48], [-2.17, 2.27, 24.48], [-1.82, 3.99, 22.84], [-0.45, 2.85, 21.19], [-2.16, 2.27, 21.2], [-1.82, 3.99, 19.58], [-2.51, 0.55, 31.03], [-4.23, -0.03, 31.03], [-3.88, 1.69, 29.41], [-2.51, 0.55, 27.78], [-4.23, -0.03, 27.78], [-3.88, 1.69, 26.14], [-2.51, 0.55, 24.48], [-4.22, -0.03, 24.48], [-3.88, 1.7, 22.84], [-2.51, 0.55, 21.2], [-4.22, -0.02, 21.22], [-3.83, 1.7, 19.62], [-6.62, 3.99, 31.03], [-1.14, -0.61, 31.03], [-0.8, 1.12, 29.41], [-6.62, 3.99, 27.78], [-1.14, -0.6, 27.78], [-0.8, 1.12, 26.14], [-6.62, 3.99, 24.48], [-1.14, -0.6, 24.48], [-0.8, 1.12, 22.83], [-6.63, 3.98, 21.22], [-1.15, -0.61, 21.2], [-0.76, 1.12, 19.66], [-4.56, -1.75, 31.03], [-6.28, -2.33, 31.03], [-5.94, -0.6, 29.41], [-4.57, -1.75, 27.78], [-6.28, -2.33, 27.78], [-5.94, -0.6, 26.14], [-4.57, -1.75, 24.48], [-6.28, -2.32, 24.48], [-5.94, -0.6, 22.84], [-4.57, -1.75, 21.2], [-6.28, -2.32, 21.2], [-5.91, -0.56, 19.65], [-1.48, 5.71, 31.03], [-3.2, 5.13, 31.03], [-2.85, -1.18, 29.41], [-1.48, 5.71, 27.78], [-3.2, 5.14, 27.78], [-2.85, -1.18, 26.14], [-1.48, 5.71, 24.48], [-3.2, 5.14, 24.48], [-2.85, -1.18, 22.84], [-1.49, 5.71, 21.2], [-3.2, 5.13, 21.19], [-2.9, -1.18, 19.65], [-5.59, 1.12, 31.03], [-0.11, 4.56, 31.03], [-6.97, 2.27, 29.41], [-5.59, 1.12, 27.78], [-0.11, 4.56, 27.78], [-6.97, 2.27, 26.14], [-5.6, 1.12, 24.48], [-0.11, 4.56, 24.48], [-6.97, 2.26, 22.84], [-5.59, 1.13, 21.2], [-0.12, 4.57, 21.2], [-7.01, 2.27, 19.62], [-3.53, 3.42, 31.03], [-5.25, 2.84, 31.03], [-4.91, 4.56, 29.41], [-3.54, 3.42, 27.78], [-5.25, 2.84, 27.78], [-4.91, 4.56, 26.14], [-3.54, 3.42, 24.48], [-5.25, 2.84, 24.48], [-4.91, 4.56, 22.84], [-3.53, 3.41, 21.2], [-5.26, 2.83, 21.2], [-4.94, 4.52, 19.64]], "relaxed_positions_A": [[-1.8, 0.0, 7.37], [-3.6, 2.01, 7.37], [-3.6, 0.0, 9.37], [-1.8, 2.01, 9.37], [-1.8, 0.0, 11.38], [-3.6, 2.01, 11.38], [-3.6, 0.0, 13.4], [-1.79, 2.0, 13.38], [-1.8, -0.0, 15.4], [-3.6, 2.01, 15.4], [-3.64, -0.0, 17.38], [-1.84, 2.02, 17.41], [-1.8, 4.02, 7.37], [-3.6, -2.01, 7.37], [-3.6, 4.02, 9.37], [-1.8, 6.03, 9.37], [-1.8, 4.02, 11.38], [-3.6, -2.01, 11.38], [-3.6, 4.01, 13.38], [-1.81, 6.03, 13.38], [-1.8, 4.02, 15.34], [-3.6, -2.01, 15.43], [-3.55, 4.03, 17.37], [-1.76, 6.02, 17.41], [-5.4, 4.02, 7.37], [0.0, 2.01, 7.37], [0.0, 0.0, 9.37], [-5.4, -2.01, 9.37], [-5.4, 4.02, 11.38], [0.0, 2.01, 11.38], [-0.0, -0.0, 13.4], [-5.4, -2.01, 13.39], [-5.39, 4.0, 15.37], [0.0, 2.01, 15.43], [0.04, -0.0, 17.38], [-5.4, -2.01, 17.42], [-5.4, 0.0, 7.37], [0.0, 6.03, 7.37], [0.0, 4.02, 9.37], [-5.4, 2.01, 9.37], [-5.4, 0.0, 11.38], [0.0, 6.03, 11.38], [0.0, 4.02, 13.38], [-5.4, 2.01, 13.38], [-5.41, 0.02, 15.38], [0.0, 6.02, 15.39], [-0.06, 4.0, 17.37], [-5.4, 2.01, 17.44], [-0.45, 2.84, 31.08], [-2.17, 2.26, 31.08], [-1.82, 3.99, 29.46], [-0.45, 2.84, 27.82], [-2.17, 2.27, 27.82], [-1.82, 3.99, 26.19], [-0.45, 2.84, 24.53], [-2.17, 2.27, 24.53], [-1.82, 3.99, 22.89], [-0.44, 2.85, 21.2], [-2.16, 2.27, 21.23], [-1.82, 3.99, 19.64], [-2.5, 0.55, 31.08], [-4.22, -0.03, 31.08], [-3.88, 1.69, 29.46], [-2.51, 0.55, 27.82], [-4.22, -0.03, 27.82], [-3.88, 1.69, 26.19], [-2.51, 0.55, 24.53], [-4.22, -0.03, 24.53], [-3.88, 1.7, 22.89], [-2.5, 0.55, 21.22], [-4.22, -0.02, 21.23], [-3.85, 1.71, 19.67], [-6.62, 3.99, 31.08], [-1.14, -0.61, 31.08], [-0.79, 1.12, 29.46], [-6.62, 3.99, 27.82], [-1.14, -0.6, 27.82], [-0.8, 1.12, 26.19], [-6.62, 3.99, 24.53], [-1.14, -0.6, 24.53], [-0.79, 1.12, 22.89], [-6.63, 3.98, 21.23], [-1.14, -0.6, 21.22], [-0.8, 1.13, 19.7], [-4.56, -1.75, 31.08], [-6.28, -2.33, 31.08], [-5.94, -0.6, 29.46], [-4.57, -1.75, 27.82], [-6.28, -2.33, 27.82], [-5.94, -0.6, 26.19], [-4.57, -1.75, 24.53], [-6.28, -2.32, 24.53], [-5.94, -0.6, 22.89], [-4.57, -1.75, 21.21], [-6.28, -2.32, 21.21], [-5.88, -0.56, 19.67], [-1.48, 5.71, 31.08], [-3.2, 5.13, 31.08], [-2.85, -1.18, 29.46], [-1.48, 5.71, 27.82], [-3.2, 5.14, 27.82], [-2.85, -1.18, 26.19], [-1.48, 5.71, 24.53], [-3.19, 5.14, 24.53], [-2.85, -1.18, 22.89], [-1.48, 5.71, 21.23], [-3.21, 5.13, 21.2], [-2.86, -1.19, 19.7], [-5.59, 1.12, 31.08], [-0.11, 4.56, 31.08], [-6.97, 2.27, 29.46], [-5.59, 1.12, 27.82], [-0.11, 4.56, 27.82], [-6.97, 2.27, 26.19], [-5.59, 1.12, 24.53], [-0.11, 4.56, 24.53], [-6.96, 2.27, 22.89], [-5.58, 1.13, 21.22], [-0.11, 4.57, 21.22], [-7.0, 2.25, 19.67], [-3.53, 3.42, 31.08], [-5.25, 2.84, 31.08], [-4.91, 4.56, 29.46], [-3.54, 3.42, 27.82], [-5.25, 2.84, 27.82], [-4.91, 4.56, 26.19], [-3.54, 3.42, 24.53], [-5.25, 2.84, 24.53], [-4.9, 4.56, 22.89], [-3.53, 3.42, 21.22], [-5.26, 2.83, 21.22], [-4.96, 4.52, 19.67]], "largest_force_eV_per_A": 0.063}, "run_times": ["structure search with the learned potential PET-MAD and D3 (132 atoms): 132 s on 16 vCPUs (Intel Xeon).", "r²SCAN+rVV10 relaxation of a slab in our DFT code, 6 runs (48 to 132 atoms): 55 to 1,602 s each on 16 vCPUs (AMD EPYC, Intel Xeon).", "r²SCAN+rVV10 single point of a slab in our DFT code, 2 runs (132 atoms): 401 to 526 s each on 60 vCPUs (AMD EPYC).", "r²SCAN+rVV10 single point of a slab in our DFT code, 3 runs (48 to 84 atoms): 43 to 88 s each on 16 vCPUs (AMD EPYC)."]}